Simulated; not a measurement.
{"formula": "Dy2O3", "space_group": "Ia-3", "property": "a dopant's or impurity's charge states, levels and formation energy", "of": {"defect": "Pd on Dy's site", "site": ["Dy", "8a", 0, 0, 0]}, "series": ["Guests on Dy's site in Dy2O3 (Ia-3)", "Pd on Dy's site in different crystals"], "results": {"r²SCAN": {"method": {"name": "r²SCAN supercell at one k-point, searched from several starting structures in PBEsol, corrected for its size, and set against HSE06's band edges, with the energies of the states that are stable or nearly so from a larger supercell of 160 atoms", "program": "VASP 6.6.1 for the supercells and the alignment of the band edges, and our DFT code for the host's permittivities, gap in HSE06 and competing phases, with our own scripts for the search, the relaxations and the size correction", "known_error": "As it's run here, against 33 measured levels of 4d and 5d metals on a site (21 in Si or Ge), this method was 0.18 eV off on average, or 14% of the gap (35% at worst), and mostly too high, where guessing mid-gap is 26% off. Any that it didn't find in the gap (5) count as at its edge. That passed our mark. The tests of the method as it's run here weren't blind: the calculation, and our rules for which values count, were refined after results on those cases had been seen, though nothing was fitted to them. Formation energies were checked only for 8 interstitial 3d metals in Si, and were 0.43 eV (16%) from measured ones on average, and mostly too low.", "formation_energies": "They are VASP's, all lowered by 0.26 eV, which is our DFT code's difference from it on single points at a charge of −1, each with its own elements. That is because VASP's PAW files here are lighter. For these runs in our DFT code, VASP's structures were stretched evenly by 0.67% in length, to its own lattice for this crystal."}, "values": {"host_band_gap_in_HSE06_eV": 5.45, "stable_charges": [1, 0, -1, -2, -3], "further_charges_may_be_stable": true, "transition_levels": [{"charges": "+1/0", "above_valence_band_eV": 2.39, "below_conduction_band_eV": 3.06}, {"charges": "0/-1", "above_valence_band_eV": 2.67, "below_conduction_band_eV": 2.78}, {"charges": "-1/-2", "above_valence_band_eV": 3.96, "below_conduction_band_eV": 1.5}, {"charges": "-2/-3", "above_valence_band_eV": 4.06, "below_conduction_band_eV": 1.4}], "formation_energy_with_fermi_level_at_valence_band_top_eV": {"+2": -0.53, "+1": -0.76, "0": 1.63, "-1": 4.3, "-2": 8.26, "-3": 12.32}, "formation_energy_with_fermi_level_in_mid_gap_eV": 1.58, "growth_for_these_energies": {"favours_the_defect": "most", "chemical_potentials_from_elements_at_0_K_eV": {"Pd": -0.15, "Dy": -7.83}, "in_equilibrium_with": ["O₂ gas at 1000 K and 1 bar", "solid Dy₂Pd₂O₅ (structure by analogy)"]}, "unpaired_electrons_outside_4f_shells": {"+1": 0, "0": 1, "-1": 2, "-2": 1, "-3": 0}, "capture_of_a_carrier": {"charge_before": 0, "captures": "electron", "zero_phonon_line_eV": 2.78, "relaxation_energy_eV": 1.31, "mean_phonon_energy_meV": 58, "huang_rhys_factor": 22.5, "classical_barrier_to_nonradiative_capture_eV": 0.41, "emission_peak_if_radiative_eV": 1.47, "emission_width_at_300_K_eV": 0.72}}, "bader_charges": {"method": "Bader's partition of r²SCAN's density in our DFT code, on VASP's structures and spins, in units of e. They are usually much smaller than formal charges. For these runs in our DFT code, VASP's structures were stretched evenly by 0.67% in length, to its own lattice for this crystal.", "by_the_cell's_charge": {"+1": {"guest": 1.44, "atom_that_it_replaces": 2.17, "nearest_neighbours": [{"element": "O", "count": 6, "mean_charge": -1.23, "in_the_perfect_crystal": -1.44}]}, "0": {"guest": 1.21, "atom_that_it_replaces": 2.17, "nearest_neighbours": [{"element": "O", "count": 6, "mean_charge": -1.29, "in_the_perfect_crystal": -1.44}]}, "−1": {"guest": 0.99, "atom_that_it_replaces": 2.17, "nearest_neighbours": [{"element": "O", "count": 6, "mean_charge": -1.36, "in_the_perfect_crystal": -1.44}]}, "−2": {"guest": 0.53, "atom_that_it_replaces": 2.17, "nearest_neighbours": [{"element": "O", "count": 6, "mean_charge": -1.39, "in_the_perfect_crystal": -1.44}]}, "−3": {"guest": -0.07, "atom_that_it_replaces": 2.17, "nearest_neighbours": [{"element": "O", "count": 2, "mean_charge": -1.34, "in_the_perfect_crystal": -1.44}]}}}, "second_code": {"method": "Our DFT code repeated the stable states in r²SCAN as single points on VASP's structures and spins, with its own PAW files and its own energies of the elements. It then searched each for a lower electronic state, with the spin free and the atoms held. The structures, the band edges, any change in a larger supercell and any hydrogen-like estimate are taken from the first calculation, so those aren't checked. For these runs in our DFT code, VASP's structures were stretched evenly by 0.67% in length, to its own lattice for this crystal.", "levels_above_valence_band": {"(+1/0)": {"VASP_eV": 2.39, "dft_eV": 2.39, "difference_as_percent_of_the_gap": 0.0}, "(0/−1)": {"VASP_eV": 2.67, "dft_eV": 2.64, "difference_as_percent_of_the_gap": -0.6}, "(−1/−2)": {"VASP_eV": 3.96, "dft_eV": 3.92, "difference_as_percent_of_the_gap": -0.6}, "(−2/−3)": {"VASP_eV": 4.06, "dft_eV": 4.0, "difference_as_percent_of_the_gap": -1.0}}, "formation_energy_from_the_elements_in_mid_gap": {"VASP_eV": 9.52, "dft_eV": 9.26, "difference_as_percent": -2.7}, "search_by_charge": {"+1": "It found no state more than 0.05 eV lower.", "0": "It found no state more than 0.05 eV lower.", "−1": "It found no state more than 0.05 eV lower.", "−2": "It found no state more than 0.05 eV lower.", "−3": "It found no state more than 0.05 eV lower."}}, "g0w0": {"method": "Our DFT code ran G₀W₀ from r²SCAN, without spin–orbit coupling, on the host's own cell, with a k-mesh of 2×2×2, and on the defect's closed shells, with the supercell's 80 sites and one k-point. A closed shell's quasiparticle gives the level with the atoms held, and our own code corrects that for the cell's size, taking its charge as a point. VASP's energy of the relaxation that follows is added where an electron leaves, and subtracted where one arrives. A level that takes several electrons at once is the mean of its steps. These levels weren't converged in the cell's size or checked against measurements, and a d or f level can depend strongly on the functional from which G₀W₀ starts.", "host's_gap_eV": 5.9, "levels": {"(+1/0)": {"r²SCAN's_level_as_percent_of_HSE06's_gap": 44, "G₀W₀'s_level_above_its_valence_band_eV": 2.41, "as_percent_of_its_gap": 41, "steps": [{"from_charge": 1, "to_charge": 0, "G₀W₀'s_level_with_the_atoms_held_eV": 3.7, "r²SCAN's_relaxation_energy_eV": 1.28}]}, "(−2/−3)": {"r²SCAN's_level_as_percent_of_HSE06's_gap": 74, "G₀W₀'s_level_above_its_valence_band_eV": 4.26, "as_percent_of_its_gap": 72, "steps": [{"from_charge": -3, "to_charge": -2, "G₀W₀'s_level_with_the_atoms_held_eV": 3.14, "change_in_a_larger_supercell_eV": -0.03}]}}}}, "HSE06": {"method": {"name": "HSE06 supercell at one k-point, with the atoms relaxed from where r²SCAN left them after a search in PBEsol, and also from where the other hybrid did, and corrected for its size, with r²SCAN's changes of energy in a larger supercell of 160 atoms", "program": "Our DFT code, after the semilocal runs in VASP 6.6.1, with our own scripts for the search, the relaxations and the size correction", "known_error": "As it's run here, against 33 measured levels of 4d and 5d metals on a site (21 in Si or Ge), this method was 0.12 eV off on average, or 10% of the gap (32% at worst), and mostly too high, where guessing mid-gap is 26% off. Any that it didn't find in the gap (6) count as at its edge. That passed our mark. The tests of the method as it's run here weren't blind: the calculation, and our rules for which values count, were refined after results on those cases had been seen, though nothing was fitted to them."}, "values": {"host_band_gap_eV": 5.46, "stable_charges": [1, 0, -1, -2, -3], "further_charges_may_be_stable": true, "transition_levels": [{"charges": "+1/0", "above_valence_band_eV": 2.31, "below_conduction_band_eV": 3.15}, {"charges": "0/-1", "above_valence_band_eV": 2.58, "below_conduction_band_eV": 2.88}, {"charges": "-1/-2", "above_valence_band_eV": 3.9, "below_conduction_band_eV": 1.56}, {"charges": "-2/-3", "above_valence_band_eV": 4.3}], "capture_of_a_carrier": {"charge_before": 0, "captures": "electron", "zero_phonon_line_eV": 2.88, "relaxation_energy_eV": 1.42, "mean_phonon_energy_meV": 62, "huang_rhys_factor": 22.9, "classical_barrier_to_nonradiative_capture_eV": 0.37, "emission_peak_if_radiative_eV": 1.45, "emission_width_at_300_K_eV": 0.77}}}, "DD-RSH-CAM": {"method": {"name": "DD-RSH-CAM supercell at one k-point, with the atoms relaxed from where r²SCAN left them after a search in PBEsol, and also from where the other hybrid did, and corrected for its size, with r²SCAN's changes of energy in a larger supercell of 160 atoms", "program": "Our DFT code, after the semilocal runs in VASP 6.6.1, with our own scripts for the search, the relaxations and the size correction", "known_error": "As it's run here, against 31 measured levels of 4d and 5d metals on a site (21 in Si or Ge), this method was 0.17 eV off on average, or 13% of the gap (32% at worst), and mostly too high, where guessing mid-gap is 25% off. Any that it didn't find in the gap (6) count as at its edge. That passed our mark. It gave no value for 2 more. The tests of the method as it's run here weren't blind: the calculation, and our rules for which values count, were refined after results on those cases had been seen, though nothing was fitted to them."}, "values": {"host_band_gap_eV": 6.73, "stable_charges": [1, 0, -1, -2, -3], "further_charges_may_be_stable": true, "transition_levels": [{"charges": "+1/0", "above_valence_band_eV": 2.95, "below_conduction_band_eV": 3.78}, {"charges": "0/-1", "above_valence_band_eV": 3.08, "below_conduction_band_eV": 3.65}, {"charges": "-1/-2", "above_valence_band_eV": 4.95, "below_conduction_band_eV": 1.78}, {"charges": "-2/-3", "above_valence_band_eV": 5.66, "below_conduction_band_eV": 1.06}], "capture_of_a_carrier": {"charge_before": 0, "captures": "electron", "zero_phonon_line_eV": 3.65, "relaxation_energy_eV": 1.62, "mean_phonon_energy_meV": 66, "huang_rhys_factor": 24.7, "classical_barrier_to_nonradiative_capture_eV": 0.63, "emission_peak_if_radiative_eV": 2.03, "emission_width_at_300_K_eV": 0.83}}}}, "formation_energy_from_the_elements_in_mid_gap": {"about": "The guest comes from its element at 0 K, and any atom that it replaces returns to its own, so no compound limits their chemical potentials. The Fermi level is in the middle of HSE06's gap, and each method has its own lowest charge there. The elements have r²SCAN's structures and magnetic orders in each method, but for weak moments and moves worth under 0.05 eV, and any change that r²SCAN found in a larger supercell is added in each. Unless it's noted otherwise, the r²SCAN and rev-vdW-DF2 values are VASP's, shifted by our DFT code's difference from it on single points in r²SCAN. The HSE06 value comes from the same code and supercells as its levels, with no dispersion forces. The rev-vdW-DF2 value comes from single points in VASP on r²SCAN's structures and spins, at each charge within 0.5 eV of the lowest in r²SCAN. HSE06's and rev-vdW-DF2's formation energies haven't been checked against measurements. The charge in mid-gap is −1 in r²SCAN, 0 in rev-vdW-DF2. The shift of VASP's values is 0.26 eV downwards. The 4f electrons of Dy are held in the core, in the metal too, which may move all these values alike by some tenths of an eV.", "r²SCAN": {"program": "VASP, shifted towards our DFT code", "charge": -1, "energy_eV": 9.26}, "HSE06": {"no_value": "It isn't settled in this method."}, "rev-vdW-DF2": {"program": "VASP, shifted towards our DFT code", "charge": 0, "energy_eV": 9.03}, "agreement": {"on_the_sign": "they agree", "spread_eV": 0.23, "spread_as_percent_of_the_mean_size": 3}}, "explaining_quantities": {"about": "These are for the first supercell, and the charges that came out stable, except those whose energy is only an estimate. Each functional relaxes from the last one's structure, and stops once it's predicted to gain under 8 meV more (16 in r²SCAN, after its first step), so distances may be a few hundredths of an Å off its own minimum, or still the last one's. One k-point can split bonds that should be equal, by as much as 6% for a soft centre in a narrow gap, and so a splitting of that size doesn't show a real distortion. A guest's move off its site may be false too. Orbitals are Kohn–Sham ones at the supercell's one k-point, which misses the band edges, and count from that functional's own valence-band top with no correction for the cell's charge, so they aren't transition levels. The nearest atoms needn't all be bonded.", "host_band_edges_on_r²SCAN's_structure_with_the_mean_potentials_aligned": {"r²SCAN": {"valence_band_top_eV": 0.0, "conduction_band_bottom_eV": 4.52}, "HSE06": {"valence_band_top_eV": -0.75, "conduction_band_bottom_eV": 4.7}}, "host_static_permittivity_in_r²SCAN_principal_values": [12.7, 12.7, 12.7], "r²SCAN": {"moments_and_shares": "within VASP's atomic spheres", "nearest_atoms_of_the_replaced_atom_Å": {"O": [2.28, 2.28, 2.28, 2.28, 2.28, 2.28]}, "by_charge": {"+1": {"no_atom_moved_in_this_functional": true, "nearest_atoms_Å": {"O": [2.09, 2.09]}, "guest_off_its_site_Å": 0.0, "largest_move_of_a_host_atom_Å": 0.21, "the_cell's_moment_μB": 0, "highest_filled_orbital": {"eV": 0.04, "percent_on_the_guest": 22}, "lowest_empty_orbital": {"eV": 2.31, "percent_on_the_guest": 51}}, "0": {"no_atom_moved_in_this_functional": true, "nearest_atoms_Å": {"O": [2.12, 2.12, 2.12, 2.12, 2.38, 2.38]}, "guest_off_its_site_Å": 0.0, "largest_move_of_a_host_atom_Å": 0.18, "the_cell's_moment_μB": 1, "moment_on_the_guest_μB": 0.63, "highest_filled_orbital": {"eV": 1.2, "percent_on_the_guest": 48}, "lowest_empty_orbital": {"eV": 2.38, "percent_on_the_guest": 53}}, "-1": {"no_atom_moved_in_this_functional": true, "nearest_atoms_Å": {"O": [2.33, 2.33, 2.33, 2.34, 2.34, 2.34]}, "guest_off_its_site_Å": 0.0, "largest_move_of_a_host_atom_Å": 0.05, "the_cell's_moment_μB": 2, "moment_on_the_guest_μB": 1.36, "highest_filled_orbital": {"eV": 1.28, "percent_on_the_guest": 49}, "lowest_empty_orbital": {"eV": 3.1, "percent_on_the_guest": 71}}, "-2": {"no_atom_moved_in_this_functional": true, "nearest_atoms_Å": {"O": [2.36, 2.36, 2.36, 2.37, 2.75, 2.76]}, "guest_off_its_site_Å": 0.0, "largest_move_of_a_host_atom_Å": 0.48, "the_cell's_moment_μB": 1, "moment_on_the_guest_μB": 0.81, "highest_filled_orbital": {"eV": 2.73, "percent_on_the_guest": 84}, "lowest_empty_orbital": {"eV": 3.97, "percent_on_the_guest": 79}}, "-3": {"nearest_atoms_Å": {"O": [2.09, 2.78, 3.06], "Dy": [2.88, 2.92]}, "guest_off_its_site_Å": 1.28, "largest_move_of_a_host_atom_Å": 0.4, "the_cell's_moment_μB": 0, "highest_filled_orbital": {"eV": 2.4, "percent_on_the_guest": 74}, "lowest_empty_orbital": {"eV": 5.02, "percent_on_the_guest": 5}}}}, "HSE06": {"moments_and_shares": "Hirshfeld's and Voronoi's, in our DFT code", "nearest_atoms_of_the_replaced_atom_Å": {"O": [2.28, 2.28, 2.28, 2.28, 2.28, 2.28]}, "by_charge": {"+3": {"is_settled": false, "nearest_atoms_Å": {"O": [1.95, 1.98, 2.02, 2.04, 2.06, 2.07]}, "guest_off_its_site_Å": 0.04, "largest_move_of_a_host_atom_Å": 0.42, "the_cell's_moment_μB": 2, "moment_on_the_guest_μB": 0.17, "highest_filled_orbital": {"eV": 0.0, "percent_on_the_guest": 3}, "lowest_empty_orbital": {"eV": 1.21, "percent_on_the_guest": 12}}, "+1": {"nearest_atoms_Å": {"O": [2.04, 2.05, 2.05, 2.05, 2.05, 2.05]}, "guest_off_its_site_Å": 0.0, "largest_move_of_a_host_atom_Å": 0.26, "the_cell's_moment_μB": 0, "highest_filled_orbital": {"eV": -0.02, "percent_on_the_guest": 10}, "lowest_empty_orbital": {"eV": 3.8, "percent_on_the_guest": 45}}, "0": {"nearest_atoms_Å": {"O": [2.09, 2.09, 2.09, 2.09, 2.35, 2.35]}, "guest_off_its_site_Å": 0.0, "largest_move_of_a_host_atom_Å": 0.21, "the_cell's_moment_μB": 1, "moment_on_the_guest_μB": 0.63, "highest_filled_orbital": {"eV": 1.15, "percent_on_the_guest": 36}, "lowest_empty_orbital": {"eV": 3.78, "percent_on_the_guest": 48}}, "-1": {"nearest_atoms_Å": {"O": [2.31, 2.31, 2.31, 2.31, 2.31, 2.31]}, "guest_off_its_site_Å": 0.0, "largest_move_of_a_host_atom_Å": 0.05, "the_cell's_moment_μB": 2, "moment_on_the_guest_μB": 1.4, "highest_filled_orbital": {"eV": 1.26, "percent_on_the_guest": 37}, "lowest_empty_orbital": {"eV": 4.61, "percent_on_the_guest": 66}}, "-2": {"nearest_atoms_Å": {"O": [2.36, 2.36, 2.36, 2.37, 2.73, 2.73]}, "guest_off_its_site_Å": 0.0, "largest_move_of_a_host_atom_Å": 0.45, "the_cell's_moment_μB": 1, "moment_on_the_guest_μB": 0.81, "highest_filled_orbital": {"eV": 2.55, "percent_on_the_guest": 73}, "lowest_empty_orbital": {"eV": 5.67, "percent_on_the_guest": 70}}, "-3": {"nearest_atoms_Å": {"O": [2.09, 2.8, 3.06], "Dy": [2.88, 2.93]}, "guest_off_its_site_Å": 1.28, "largest_move_of_a_host_atom_Å": 0.4, "the_cell's_moment_μB": 0, "highest_filled_orbital": {"eV": 2.64, "percent_on_the_guest": 65}, "lowest_empty_orbital": {"eV": 5.98, "percent_on_the_guest": 3}}}}, "DD-RSH-CAM": {"moments_and_shares": "Hirshfeld's and Voronoi's, in our DFT code", "nearest_atoms_of_the_replaced_atom_Å": {"O": [2.28, 2.28, 2.28, 2.28, 2.28, 2.28]}, "by_charge": {"+3": {"is_settled": false, "nearest_atoms_Å": {"O": [1.96, 1.99, 2.0, 2.01, 2.04, 2.05]}, "guest_off_its_site_Å": 0.09, "largest_move_of_a_host_atom_Å": 0.45, "the_cell's_moment_μB": 2, "moment_on_the_guest_μB": 0.04, "highest_filled_orbital": {"eV": 0.0, "percent_on_the_guest": 2}, "lowest_empty_orbital": {"eV": 3.59, "percent_on_the_guest": 0}}, "+1": {"nearest_atoms_Å": {"O": [2.03, 2.03, 2.03, 2.03, 2.03, 2.03]}, "guest_off_its_site_Å": 0.0, "largest_move_of_a_host_atom_Å": 0.27, "the_cell's_moment_μB": 0, "highest_filled_orbital": {"eV": -0.06, "percent_on_the_guest": 2}, "lowest_empty_orbital": {"eV": 5.44, "percent_on_the_guest": 45}}, "0": {"nearest_atoms_Å": {"O": [2.07, 2.07, 2.34, 2.34]}, "guest_off_its_site_Å": 0.0, "largest_move_of_a_host_atom_Å": 0.22, "the_cell's_moment_μB": 1, "moment_on_the_guest_μB": 0.71, "highest_filled_orbital": {"eV": 0.96, "percent_on_the_guest": 28}, "lowest_empty_orbital": {"eV": 5.34, "percent_on_the_guest": 48}}, "-1": {"nearest_atoms_Å": {"O": [2.3, 2.3, 2.3, 2.3, 2.3, 2.3]}, "guest_off_its_site_Å": 0.0, "largest_move_of_a_host_atom_Å": 0.05, "the_cell's_moment_μB": 2, "moment_on_the_guest_μB": 1.5, "highest_filled_orbital": {"eV": 0.98, "percent_on_the_guest": 27}, "lowest_empty_orbital": {"eV": 6.72, "percent_on_the_guest": 65}}, "-2": {"nearest_atoms_Å": {"O": [2.37, 2.37, 2.37, 2.37, 2.72, 2.72]}, "guest_off_its_site_Å": 0.0, "largest_move_of_a_host_atom_Å": 0.45, "the_cell's_moment_μB": 1, "moment_on_the_guest_μB": 0.85, "highest_filled_orbital": {"eV": 2.48, "percent_on_the_guest": 70}, "lowest_empty_orbital": {"eV": 7.23, "percent_on_the_guest": 2}}, "-3": {"nearest_atoms_Å": {"O": [2.81, 3.06], "Dy": [2.89, 2.93]}, "guest_off_its_site_Å": 1.27, "largest_move_of_a_host_atom_Å": 0.42, "the_cell's_moment_μB": 0, "highest_filled_orbital": {"eV": 3.03, "percent_on_the_guest": 66}, "lowest_empty_orbital": {"eV": 7.3, "percent_on_the_guest": 2}}}}}, "structure": {"host": {"relaxed_in": "r²SCAN", "relaxed_by": "VASP 6.6.1", "cell": {"a": 10.599}, "sites": [["Dy", "8a", 0, 0, 0], ["Dy", "24d", 0.2823, 0, 0.25], ["O", "48e", 0.0986, 0.1412, 0.6295]], "starting_structure": "a calculated one from the Materials Project"}, "defect_in_r²SCAN": {"supercell_vectors_Å": [[0.0, 0.0, -10.599], [0.0, 10.599, 0.0], [10.599, 0.0, 0.0]], "the_16_nearest_atoms_from_the_guest_by_charge_Å": {"+1": [["O", 1.29, -0.9, 1.36], ["O", -1.37, -1.29, 0.89], ["O", 1.37, 1.29, -0.9], ["O", 0.89, -1.37, -1.29], ["O", -0.9, 1.37, 1.29], ["O", -1.29, 0.9, -1.37], ["Dy", -2.26, -0.02, 2.63], ["Dy", -2.63, 2.26, 0.02], ["Dy", 2.26, 0.02, -2.63], ["Dy", 2.63, -2.27, -0.02], ["Dy", 0.02, -2.63, 2.26], ["Dy", -0.02, 2.63, -2.27], ["Dy", 2.98, 0.04, 2.64], ["Dy", 2.64, 2.98, 0.04], ["Dy", 0.04, 2.64, 2.98], ["Dy", -2.98, -0.04, -2.65]], "0": [["O", -1.37, -1.32, 0.93], ["O", 1.37, 1.32, -0.93], ["O", 0.94, -1.4, -1.28], ["O", -0.94, 1.4, 1.28], ["O", -1.43, 1.09, -1.57], ["O", 1.43, -1.09, 1.57], ["Dy", -2.25, -0.02, 2.6], ["Dy", 2.25, 0.02, -2.6], ["Dy", -2.63, 2.27, -0.02], ["Dy", 2.63, -2.27, 0.02], ["Dy", 0.03, -2.64, 2.29], ["Dy", -0.03, 2.64, -2.29], ["Dy", 2.63, 2.97, 0.03], ["Dy", -2.63, -2.97, -0.03], ["Dy", 0.03, 2.63, 2.97], ["Dy", -0.03, -2.63, -2.97]], "-1": [["O", 1.07, -1.53, -1.4], ["O", -1.07, 1.53, 1.4], ["O", -1.4, 1.07, -1.53], ["O", 1.4, -1.07, 1.53], ["O", 1.53, 1.4, -1.07], ["O", -1.53, -1.4, 1.07], ["Dy", 2.62, -2.28, 0.0], ["Dy", 0.0, 2.62, -2.28], ["Dy", 2.28, 0.0, -2.62], ["Dy", -2.62, 2.28, 0.0], ["Dy", 0.0, -2.62, 2.28], ["Dy", -2.28, 0.0, 2.62], ["Dy", 0.01, 2.64, 2.98], ["Dy", -0.01, -2.64, -2.98], ["Dy", 2.98, 0.01, 2.64], ["Dy", -2.98, -0.01, -2.64]], "-2": [["O", -1.57, -1.38, 1.11], ["O", -1.43, 1.11, -1.53], ["O", 1.57, 1.38, -1.1], ["O", 1.43, -1.1, 1.53], ["O", 1.33, -1.81, -1.59], ["O", -1.33, 1.81, 1.59], ["Dy", -0.01, -2.59, 2.27], ["Dy", 0.01, 2.59, -2.26], ["Dy", 2.29, -0.06, -2.61], ["Dy", -2.28, 0.07, 2.61], ["Dy", -2.64, 2.31, 0.0], ["Dy", 2.64, -2.31, 0.0], ["Dy", -2.62, -2.96, 0.0], ["Dy", 2.63, 2.96, 0.0], ["Dy", -2.97, 0.0, -2.63], ["Dy", 2.97, 0.0, 2.63]], "-3": [["O", 0.44, 1.27, -1.59], ["O", 0.22, -1.5, 1.43], ["O", 0.05, -2.04, -1.89], ["Dy", 1.78, -0.2, 2.25], ["Dy", 1.4, -2.55, -0.3], ["O", 2.73, 1.2, 0.7], ["Dy", 1.43, 2.72, -0.3], ["O", -2.47, 1.45, 1.16], ["Dy", 1.08, -0.33, -2.94], ["O", -2.72, 0.99, -2.06], ["O", -2.93, -1.79, 0.92], ["O", 0.19, 0.8, 3.5], ["O", 2.78, -1.3, -1.87], ["O", 3.1, -1.72, 1.04], ["Dy", -1.2, 2.36, 2.61], ["O", -0.15, 3.58, 1.04]]}}}, "notes": {"on all the methods": ["Charges from +3 to −3 were calculated, in a supercell of 80 atoms whose images lie 10.6 Å apart. There, at one mean-value k-point, away from Γ, VASP relaxed 134 defect structures with PBEsol, and then, with r²SCAN, the best at each charge that the defect held. A relaxation stops, often at its first step in the second functional, once it is predicted to gain under 4 meV more in the first or 8 meV in the second (16 after its first step), and that gain is counted. One that runs out of steps may have up to 50 meV left. The size correction (after Kumagai and Oba) uses a static permittivity of 12.7. Of the structures in PBEsol, 44 began from random distortions on the reported site, at charges of +3, +2, +1, 0, −1, −2 and −3, and one of these came to no usable end. Where PBEsol left other forms near the best there, the lowest few were relaxed in r²SCAN too. Last, 15 in PBEsol began from the best structure of a nearby charge. That stage found no clearly lower state that is counted. Each of two sites of Dy had its own search through the charges. The numbers here are for the site Dy1, on which the defect costs least in r²SCAN, to within 0.05 eV, at a charge of 0.", "The levels on the other site are only for information, and are from r²SCAN's energies in the first supercell, counted from HSE06's valence-band top. On Dy2 it costs 0.17 eV more in mid-gap, and has (+2/+1) at 0.77 eV; (+1/0) at 1.98 eV; (0/−1) at 2.52 eV; (−1/−2) at 3.55 eV; (−2/−3) at 4.07 eV.", "Only the nearest neighbours are listed, so longer bonds may be left out.", "An element's sites are numbered in the order in which the structure lists them.", "Every value leaves out spin–orbit coupling, which in r²SCAN narrows the host's gap by 0.02 eV (0%).", "The host was relaxed with its symmetry kept. On a coarser k-mesh that both codes took, VASP's gap with the supercell's PAW files differs from our DFT code's in HSE06 by +0.041 eV (+0.7%), and in DD-RSH-CAM by +0.044 eV (+0.7%). The conduction-band bottom is set by our DFT code's gap, so depths below it from VASP's cells would change by as much against VASP's own.", "DD-RSH-CAM's share of exact exchange comes from the electronic permittivity in r²SCAN, and wasn't made self-consistent. Fitted to the screening in the random-phase approximation on r²SCAN's bands, its inverse range is 1.41 Å⁻¹.", "The search can still miss a lower structure. In 91 settled defects of a random sample, twelve further random starting structures at each charge that they held lowered the least energy at some Fermi level by over 0.1 eV in 11, in r²SCAN's first supercell. The median of those falls was 0.4 eV (17% of the gap), and the largest 1.9 eV. Counting unstable charges too, 27 of 424 states fell by over 0.1 eV. This record's values include no such further random structures.", "Our DFT code ran the hybrids, and any G₀W₀, on VASP's lattice, where its own r²SCAN has this crystal under a pressure of 3.3 GPa. ", "To scale any error here, 0.1 eV is 1.8% of this crystal's gap in HSE06. The tests and other runs of ours that the methods' notes cite mostly used earlier builds of the programs."], "on r²SCAN": ["Aligned by the mean electrostatic potential, HSE06's valence-band top lies 0.75 eV below r²SCAN's, and its conduction-band bottom 0.18 eV above r²SCAN's, whose gap is 4.52 eV with the supercell's settings. The 4f electrons of Dy are held in the core, so any band edge, level or trapping that they would bring is left out. Unless it is said below, a deep level stays put while those edges move, so its depth changes by that edge's shift.", "With r²SCAN, VASP also relaxed the states that are stable or nearly so in a larger supercell, of 160 atoms whose images lie 15.0 Å apart, and corrected them likewise. That changed their energies by +0.03 eV at +3, −0.03 eV at +2, 0.00 eV at +1, 0.00 eV at 0, +0.01 eV at −1, −0.03 eV at −2 and −0.06 eV at −3. The results include those changes, while the structures and the relaxation that follows a capture are the first cell's. Any other charge takes the change of the nearest one that was repeated. Counting from the valence-band top, the first cell alone gave (+1/0) at 2.39 eV; (0/−1) at 2.67 eV; (−1/−2) at 4.00 eV; (−2/−3) at 4.08 eV.", "At a charge of −1, with two unpaired electrons and 69% of the atoms' spin on one Pd, it has 6 O at 2.33 Å, where Dy had 6 O at 2.28 Å. At a charge of −2, with one unpaired electron and 79% of the atoms' spin on one Pd, it has 6 O at 2.36 to 2.76 Å, where Dy had 6 O at 2.28 Å. At a charge of 0, with one unpaired electron and 65% of the atoms' spin on one Pd, it has 6 O at 2.12 to 2.38 Å, where Dy had 6 O at 2.28 Å.", "At a charge of +3 it or the atoms near it can rearrange, but the best such structure that was found isn't stable: it has 6 O at 2.00 to 2.07 Å, where Dy had 6 O at 2.28 Å, and lies 0.3 Å off the site, and 2 O atoms have moved 0.6 to 0.8 Å towards the defect's site, and two O have formed a bond of 1.53 Å.", "At a charge of 0 the defect can capture an electron from the conduction-band bottom, which frees 2.78 eV. The atoms then move, by 2.4 amu^½ Å in mass-weighted distance, and give 1.31 eV to phonons, so the emission peaks at 1.47 eV. Of that relaxation, 0.31 eV is the correction for the cell's size, mostly for the ions' polarisation beyond it. The motion and its forces are only those within the cell. By the forces that set off that motion, the phonons' mean energy is 58 meV, and so the Huang–Rhys factor is 23. That makes the band 0.65 eV wide at half its height in the cold, and 0.72 eV at 300 K. The two states' parabolas cross 0.41 eV up, which is the classical barrier to capture without light. Any error in HSE06's gap passes into these energies. Stiff modes rule the phonons' mean energy, so the Huang–Rhys factor is a lower bound. This isn't the light of a transition within Pd's own d or f shells, which wasn't calculated. In our tests of an earlier version of this method in GaN, emission peaks were 0.15 to 0.9 eV too low, or 4 to 26% of its gap.", "Where Pd has a partly filled d or f shell, its levels are less sure, since r²SCAN misplaces such a shell. At a charge of +3 a state with two unpaired electrons lay lowest in PBEsol, but had some of its charge in a band. So the one that was kept, with no unpaired electrons, may be an excited state, and that charge more stable than it seems.", "No formation energy is given at a charge of +3, where the spin that lay lowest in PBEsol had some of its charge in a band, so that the one that was kept may be an excited state.", "O₂ is taken as no richer than at 1000 K and 1 bar, and all else is at 0 K. With the Fermi level less than 0.76 eV above the valence-band top, or less than 1.35 eV below the conduction-band bottom, its energy is below zero, so it would form until it had pushed the Fermi level back.", "At a charge of +2, where it isn't stable, the last carriers may be the band's own, which only so small a cell holds near the defect. The charge −2 is stable by only 0.05 eV, which is within this method's error, so it may not be stable at all. HSE06 often makes so wide a gap too narrow, by a few tenths of an eV or, in the widest, by over 2 eV, so levels may lie further from one edge or both than is given, and one just inside the true gap may be missed. The edges' error also passes into the formation energies of charged states, and of those with a shallow or localised carrier.", "The chemical potentials rest on energies at 0 K in r²SCAN, by our DFT code, of the elements, the host and any competing phases, each relaxed within its symmetry and searched for lower magnetic states in small cells. Those phases were picked from lists of known and predicted crystals by earlier calculations and learned potentials' estimates, so one may have been missed. Unmeasured cells that seem to be only the host with a little of the guest weren't counted.", "The potentials depend on a compound of which our lists have no measured structure. If it isn't really so stable, the defect would usually cost less.", "In our DFT code's runs too the 4f electrons of Dy were held in the core, which can put a potential that is counted from the metal some tenths of an eV off."], "on HSE06": ["Our DFT code then relaxed the perfect cell and eleven of the defect's structures in HSE06, on the same lattice. The perfect cell's atoms hardly moved. The valence-band top and the gap of 5.46 eV are HSE06's by our DFT code for the crystal's own cell, whose atoms were relaxed likewise, but on a k-mesh and with its symmetry kept. That widened the gap by 0.01 eV. The 4f electrons of Dy are held in the core, so any band edge, level or trapping that they would bring is left out.", "At a charge of +3 the last holes include some on the host's atoms, up to 6.9 Å from the guest. Their level of 0.01 eV is hardly deeper, if at all, than that of a hole in the perfect crystal, which we estimate at 0.19 eV. So that charge isn't counted. Whether a charge more positive than +1 is stable isn't known.", "At each structure's end our DFT code searched for a lower electronic state, with the net spin free. The atoms were held in that search, so it can miss a state that is lower only once they have moved. For the states that count it found none more than 0.03 eV lower.", "At a charge of +3 the defect was also relaxed from the structure and spin that it has in DD-RSH-CAM, which gave no clearly lower state that it holds tightly. At a charge of +2 the defect was also relaxed from the structure and spin that it has in DD-RSH-CAM, which gave the state that counts, whose gain on relaxing is from there.", "With r²SCAN, VASP also relaxed the states that are stable or nearly so in a larger supercell, of 160 atoms whose images lie 15.0 Å apart, and corrected them likewise. That changed their energies by +0.03 eV at +3, −0.03 eV at +2, 0.00 eV at +1, 0.00 eV at 0, +0.01 eV at −1, −0.03 eV at −2 and −0.06 eV at −3. HSE06 wasn't run in that cell, and its energies at those charges are given the same changes. Any other charge takes the change of the nearest one that was repeated.", "As the Fermi level rises through the gap, the defect's charge seems to go from +3 to +1, then 0, then −1, then −2, then −3. (+3/+1) isn't settled, and came out 0.01 eV above the valence-band top and 5.46 eV below the conduction-band bottom.", "Counting from the valence-band top, the study from r²SCAN's energies, in HSE06's gap of 5.45 eV on r²SCAN's structure, has (+1/0) at 2.39 eV; (0/−1) at 2.67 eV; (−1/−2) at 3.96 eV; (−2/−3) at 4.06 eV.", "At a charge of −1, with two unpaired electrons and 70% of the atoms' spin on one Pd, it has 6 O at 2.31 Å, where Dy had 6 O at 2.28 Å. At a charge of 0, with one unpaired electron and 63% of the atoms' spin on one Pd, it has 6 O at 2.09 to 2.35 Å, where Dy had 6 O at 2.28 Å. At a charge of −2, with one unpaired electron and 80% of the atoms' spin on one Pd, it has 6 O at 2.36 to 2.73 Å, where Dy had 6 O at 2.28 Å. At a charge of +1, it has 6 O at 2.05 Å, where Dy had 6 O at 2.28 Å.", "The defect's own relaxation in HSE06 gained 0.50 eV at +3, 0.05 eV at +2, 0.06 eV at +1, 0.04 eV at 0, 0.02 eV at −1, 0.01 eV at −2 and 0.01 eV at −3.", "At a charge of 0 the defect can capture an electron from the conduction-band bottom, which frees 2.88 eV. The atoms then move, by 2.5 amu^½ Å in mass-weighted distance, and give 1.42 eV to phonons, so the emission peaks at 1.45 eV. Of that relaxation, 0.31 eV is the correction for the cell's size, mostly for the ions' polarisation beyond it. The motion and its forces are only those within the cell. By the forces that set off that motion, the phonons' mean energy is 62 meV, and so the Huang–Rhys factor is 23. That makes the band 0.70 eV wide at half its height in the cold, and 0.77 eV at 300 K. The two states' parabolas cross 0.37 eV up, which is the classical barrier to capture without light. Any error in HSE06's gap passes into these energies. Stiff modes rule the phonons' mean energy, so the Huang–Rhys factor is a lower bound. This isn't the light of a transition within Pd's own d or f shells, which wasn't calculated. This hybrid's light, as it's calculated here, wasn't checked against measurement.", "Where Pd has a partly filled d or f shell, its levels are less sure, since its starting structures and spins come from semilocal functionals, and a hybrid too can misplace such a shell. That near the valence-band top, and at so high a charge, (+3/+1) may not lie in the gap at all, given the error of the correction for the cell's size.", "HSE06 often makes so wide a gap too narrow, by a few tenths of an eV or, in the widest, by over 2 eV, so levels may lie further from one edge or both than is given, and one just inside the true gap may be missed.", "The search can miss holes that are trapped on separate anions, and the hybrid was given a further start for them only where its notes say so, on one choice of atoms. So a state with several holes may lie lower than any here, by some tenths of an eV or more, which would move or add levels on the valence band's side."], "on DD-RSH-CAM": ["Our DFT code then relaxed the perfect cell and eleven of the defect's structures in DD-RSH-CAM, on the same lattice. The perfect cell's atoms hardly moved. The valence-band top and the gap of 6.73 eV are DD-RSH-CAM's by our DFT code for the crystal's own cell, whose atoms were relaxed likewise, but on a k-mesh and with its symmetry kept. That narrowed the gap by 0.01 eV. The 4f electrons of Dy are held in the core, so any band edge, level or trapping that they would bring is left out. DD-RSH-CAM's share of exact exchange falls from 100% at short range to 25% at long range, which is the inverse of the crystal's electronic permittivity, and is half way between at 0.3 Å.", "At a charge of +3 the last holes include some on the host's atoms, up to 6.8 Å from the guest. Their level of 1.12 eV is hardly deeper, if at all, than that of a hole in the perfect crystal, which we estimate at 1.27 eV. So that charge isn't counted. Whether a charge more positive than +1 is stable isn't known.", "At each structure's end our DFT code searched for a lower electronic state, with the net spin free. The atoms were held in that search, so it can miss a state that is lower only once they have moved. For the states that count it found none more than 0.03 eV lower.", "At a charge of +3 the defect was also relaxed from the structure and spin that it has in HSE06, which gave the state that counts, whose gain on relaxing is from there. At a charge of +2 the defect was also relaxed from the structure and spin that it has in HSE06, which gave no clearly lower state that it holds tightly.", "With r²SCAN, VASP also relaxed the states that are stable or nearly so in a larger supercell, of 160 atoms whose images lie 15.0 Å apart, and corrected them likewise. That changed their energies by +0.03 eV at +3, −0.03 eV at +2, 0.00 eV at +1, 0.00 eV at 0, +0.01 eV at −1, −0.03 eV at −2 and −0.06 eV at −3. DD-RSH-CAM wasn't run in that cell, and its energies at those charges are given the same changes. Any other charge takes the change of the nearest one that was repeated.", "As the Fermi level rises through the gap, the defect's charge seems to go from +3 to +1, then 0, then −1, then −2, then −3. (+3/+1) isn't settled, and came out 1.12 eV above the valence-band top and 5.60 eV below the conduction-band bottom. It takes more than one electron at once, but there the charge +2 lies 0.04 eV higher, so near that a negative U isn't shown. (+1/0) lies 2.95 eV above the valence-band top and 3.78 eV below the conduction-band bottom. (0/−1) lies 3.08 eV above the valence-band top and 3.65 eV below the conduction-band bottom. (−1/−2) lies 4.95 eV above the valence-band top and 1.78 eV below the conduction-band bottom. (−2/−3) lies 5.66 eV above the valence-band top and 1.06 eV below the conduction-band bottom.", "Counting from the valence-band top, the study from r²SCAN's energies, in HSE06's gap of 5.5 eV, has (+1/0) at 2.39 eV; (0/−1) at 2.67 eV; (−1/−2) at 3.96 eV; (−2/−3) at 4.06 eV. That puts (+1/0) 3.06 eV, (0/−1) 2.78 eV, (−1/−2) 1.50 eV and (−2/−3) 1.40 eV below HSE06's conduction-band bottom.", "At a charge of −1, with two unpaired electrons and 76% of the atoms' spin on one Pd, it has 6 O at 2.30 Å, where Dy had 6 O at 2.28 Å. At a charge of 0, with one unpaired electron and 71% of the atoms' spin on one Pd, it has 6 O at 2.07 to 2.34 Å, where Dy had 6 O at 2.28 Å. At a charge of −2, with one unpaired electron and 84% of the atoms' spin on one Pd, it has 6 O at 2.37 to 2.72 Å, where Dy had 6 O at 2.28 Å. At a charge of +1, it has 6 O at 2.03 Å, where Dy had 6 O at 2.28 Å.", "The defect's own relaxation in DD-RSH-CAM gained 0.13 eV at +3, 0.68 eV at +2, 0.14 eV at +1, 0.09 eV at 0, 0.04 eV at −1, 0.02 eV at −2 and 0.01 eV at −3.", "At a charge of 0 the defect can capture an electron from the conduction-band bottom, which frees 3.65 eV. The atoms then move, by 2.6 amu^½ Å in mass-weighted distance, and give 1.62 eV to phonons, so the emission peaks at 2.03 eV. Of that relaxation, 0.32 eV is the correction for the cell's size, mostly for the ions' polarisation beyond it. The motion and its forces are only those within the cell. By the forces that set off that motion, the phonons' mean energy is 66 meV, and so the Huang–Rhys factor is 25. That makes the band 0.77 eV wide at half its height in the cold, and 0.83 eV at 300 K. The two states' parabolas cross 0.63 eV up, which is the classical barrier to capture without light. Any error in DD-RSH-CAM's gap passes into these energies. Stiff modes rule the phonons' mean energy, so the Huang–Rhys factor is a lower bound. This isn't the light of a transition within Pd's own d or f shells, which wasn't calculated. This hybrid's light, as it's calculated here, wasn't checked against measurement.", "Where Pd has a partly filled d or f shell, its levels are less sure, since its starting structures and spins come from semilocal functionals, and a hybrid too can misplace such a shell.", "The charge 0 is stable by only 0.06 eV, which is within this method's error, so it may not be stable at all. In our tests on oxides of Zn, Cd or main-group metals, DD-RSH-CAM's gap was usually wider than the measured one, in nine of them by 0.7 eV on average. So this gap may be too wide, and levels may lie nearer one edge or both than is given.", "The search can miss holes that are trapped on separate anions, and the hybrid was given a further start for them only where its notes say so, on one choice of atoms. So a state with several holes may lie lower than any here, by some tenths of an eV or more, which would move or add levels on the valence band's side.", "No charge more positive than +3 was calculated, though it may reach one, so a level may be missing, and the formation energy too high."]}, "run_times": ["HSE06 single point, with a search for lower states, in our DFT code, 2 runs (80 atoms): 390 to 656 s each on 8 vCPUs (AMD EPYC).", "HSE06 relaxation, with a search for lower states, in our DFT code, 12 runs (80 atoms): 262 to 14,900 s each on 8 vCPUs (AMD EPYC, Intel Xeon).", "HSE06 band edges of the host in our DFT code (40 atoms): 62 s on 16 vCPUs (AMD EPYC).", "HSE06 relaxation of the host's own cell in our DFT code (40 atoms): 125 s on 8 vCPUs (AMD EPYC).", "HSE06 band edges of the host in our DFT code (40 atoms): 200 s on 8 vCPUs (Intel Xeon).", "DD-RSH-CAM single point, with a search for lower states, in our DFT code, 2 runs (80 atoms): 574 to 1,434 s each on 8 vCPUs (AMD EPYC, Intel Xeon).", "DD-RSH-CAM relaxation, with a search for lower states, in our DFT code, 13 runs (80 atoms): 232 to 16,744 s each on 8 vCPUs (AMD EPYC, Intel Xeon).", "DD-RSH-CAM band edges of the host in our DFT code (40 atoms): 78 s on 16 vCPUs (AMD EPYC).", "DD-RSH-CAM relaxation of the host's own cell in our DFT code (40 atoms): 244 s on 8 vCPUs (AMD EPYC).", "DD-RSH-CAM band edges of the host in our DFT code (40 atoms): 572 s on 8 vCPUs (Intel Xeon).", "HSE06 single point of a reference in our DFT code, 2 runs (1 to 2 atoms): 21 to 31 s each on 8 vCPUs (AMD EPYC).", "r²SCAN single point, with a search for lower states, in our DFT code, 6 runs (80 atoms): 59 to 208 s each on 8 vCPUs (AMD EPYC, Intel Xeon).", "r²SCAN single point of a reference in our DFT code, 2 runs (1 to 2 atoms): 3 to 4 s each on 8 vCPUs (AMD EPYC).", "G₀W₀ of the host in our DFT code (40 atoms): 27 s on 16 vCPUs (Intel Xeon).", "G₀W₀ of a doped supercell in our DFT code, 2 runs (80 atoms): 133 to 376 s each on 16 vCPUs (AMD EPYC, Intel Xeon)."]}